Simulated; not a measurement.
{"formula": "RhPdAgSn", "space_group": "F-43m", "property": "band gap", "method": {"name": "HSE06, without phonons or spin–orbit coupling", "program": "dft", "known_error": "In our tests HSE06 closed several narrow gaps, of up to 0.3 eV, and an optical one of 0.75 eV. A zero can also be false where the real crystal has a lower symmetry."}, "structure": {"cell": {"a": 6.385}, "sites": [["Rh", "4a", 0, 0, 0], ["Pd", "4b", 0.5, 0.5, 0.5], ["Ag", "4c", 0.25, 0.25, 0.25], ["Sn", "4d", 0.75, 0.75, 0.75]], "relaxed_in": "r²SCAN", "starting_structure": "a calculated one from the Alexandria database"}, "values": {"band_gap_eV": 0.0, "band_gap_with_spin_orbit_eV": null}, "ground_state": {"method": "r²SCAN", "program": "dft", "energy_above_hull_meV_per_atom": 45, "band_gap_eV": 0.0, "band_gap_with_spin_orbit_eV": 0.0, "magnetic_order": "none"}, "notes_on_the_results": {"notes": ["HSE06 with spin–orbit coupling wasn't run, since so plain a metal would have no gap with it either."]}, "run_times": {"this_property": ["HSE06 single point with band energies (4 atoms, 6×6×6 k-mesh, bands at 5 k-points): 13 s on 16 vCPUs (AMD EPYC)."]}}